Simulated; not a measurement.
{"formula": "CaAl2Si2", "space_group": "P-3m1", "property": "Seebeck coefficient against doping and temperature", "of": {"carriers": "holes"}, "method": {"name": "Boltzmann equation at a constant relaxation time, on r²SCAN's bands with spin–orbit coupling", "program": "The DFT code and BoltzTraP2 26.3.1", "known_error": "In our tests on six undoped semimetals at 300 K, it had the wrong sign in four, and missed the measured coefficients by 9 to 177 μV/K. In later tests with the DFT code on ScAs and WSi₂, whose bands overlap by over 1 eV, it had the right signs, and missed their small coefficients by up to 7 μV/K. Our only test on a doped crystal whose bands overlap by over 0.1 eV in r²SCAN was Cu₃SbSe₄, which is really a semiconductor, and there it missed measured coefficients by up to 340 μV/K."}, "notes": ["BoltzTraP2 interpolated the bands from 736 k-points that symmetry leaves distinct, and misses further points near the edges by about 5 meV.", "Each mass is that of one parabolic band with as many holes and the same conductivity or Seebeck coefficient. Those are of the holes alone, and count the undoped crystal's own among them.", "The values without an axis are for grains of all orientations side by side.", "While one sign of carrier conducts, the coefficient depends on how the relaxation time changes with energy, and not on its length. The second set of values has scattering in proportion to the density of states, which in doped crystals missed measurements by more, nearly always falling short, and sometimes had the wrong sign. Among undoped semimetals it had the measured sign in CoSi, NbP, NbAs, TaAs and ScAs, but on r²SCAN's bands not in Fe₂VAl.", "Doping only moves the Fermi level in the static crystal's bands, which is crude at 10²¹ per cm³. Phonon drag and polarons are left out, and whether the crystal can be so doped or so heated isn't calculated."], "caution": "Some of these results are doubtful; see the notes after them.", "values": {"net_doping_per_cm3": [1e+18, 1e+19, 1e+20, 1e+21], "seebeck_coefficient_microvolt_per_K": {"300 K": [-25, -25, -17, 28], "600 K": [-34, -33, -22, 48], "900 K": [-40, -39, -27, 56]}, "seebeck_coefficient_with_scattering_by_density_of_states_microvolt_per_K": {"300 K": [-30, -30, -22, 14], "600 K": [-37, -36, -26, 24], "900 K": [-43, -42, -34, 21]}, "seebeck_coefficient_by_axis_microvolt_per_K": {"a": {"300 K": [-36, -36, -31, 28], "600 K": [-53, -52, -44, 46], "900 K": [-62, -61, -52, 48]}, "c": {"300 K": [37, 38, 49, 28], "600 K": [63, 64, 73, 53], "900 K": [70, 71, 80, 71]}}, "conductivity_over_relaxation_time_1e18_per_ohm_m_s": {"300 K": [37, 36, 34, 62], "600 K": [43, 42, 41, 62], "900 K": [51, 51, 49, 63]}, "conductivity_over_relaxation_time_by_axis_1e18_per_ohm_m_s": {"a": {"300 K": [47, 46, 42, 60], "600 K": [54, 53, 50, 60], "900 K": [64, 63, 60, 64]}, "c": {"300 K": [16, 16, 18, 66], "600 K": [21, 21, 23, 64], "900 K": [26, 26, 28, 62]}}, "undoped_seebeck_coefficient_microvolt_per_K": {"300 K": -25, "600 K": -35, "900 K": -40}, "undoped_seebeck_coefficient_with_scattering_by_density_of_states_microvolt_per_K": {"300 K": -30, "600 K": -37, "900 K": -43}, "undoped_seebeck_coefficient_by_axis_microvolt_per_K": {"a": {"300 K": -36, "600 K": -53, "900 K": -62}, "c": {"300 K": 37, "600 K": 63, "900 K": 70}}, "undoped_conductivity_over_relaxation_time_1e18_per_ohm_m_s": {"300 K": 37, "600 K": 43, "900 K": 51}, "undoped_conductivity_over_relaxation_time_by_axis_1e18_per_ohm_m_s": {"a": {"300 K": 47, "600 K": 54, "900 K": 64}, "c": {"300 K": 16, "600 K": 21, "900 K": 26}}, "undoped_carriers_of_each_sign_per_cm3": {"300 K": 2e+20, "600 K": 2.4e+20, "900 K": 3e+20}, "fermi_level_below_the_valence_band_top_eV": {"300 K": [0.21, 0.21, 0.23, 0.44], "600 K": [0.21, 0.21, 0.23, 0.43], "900 K": [0.21, 0.21, 0.23, 0.42]}, "conductivity_mass_in_electron_masses": {"300 K": [0.39, 0.39, 0.41, 0.46], "600 K": [0.4, 0.41, 0.41, 0.47], "900 K": [0.43, 0.43, 0.43, 0.49]}, "seebeck_mass_in_electron_masses": {"300 K": [0.7, 0.71, 0.81, 0.95], "600 K": [0.81, 0.82, 0.86, 0.95], "900 K": [0.87, 0.87, 0.89, 0.95]}, "highest_power_factor_over_relaxation_time_1e10_W_per_m_K2_s": {"300 K": 5.2, "600 K": 14, "900 K": 20}, "doping_at_that_power_factor_per_cm3": {"300 K": 8e+20, "600 K": 1e+21, "900 K": 1e+21}, "seebeck_coefficient_at_that_power_factor_microvolt_per_K": {"300 K": 31, "600 K": 48, "900 K": 56}, "overlap_of_these_bands_eV": 0.33}, "structure": {"cell": {"a": 4.139, "c": 7.103}, "sites": [["Ca", "1a", 0, 0, 0], ["Al", "2d", "1/3", "2/3", 0.3713], ["Si", "2d", "1/3", "2/3", 0.7346]], "relaxed_in": "r²SCAN", "starting_structure": "a measured one from the Crystallography Open Database"}, "ground_state": {"method": "r²SCAN", "program": "dft", "energy_above_hull_meV_per_atom": 0, "magnetic_order": "none"}, "notes_on_the_results": {"notes": ["The undoped crystal's own electrons and holes change the coefficient by 10 μV/K or more up to 10²⁰ per cm³ at 300 K, up to 10²⁰ at 600 K and up to 10²¹ at 900 K, and the second set's often at heavier doping and lower temperature too. Those values, of which some even have their sign reversed, hang on the overlap, and on giving electrons and holes the same relaxation time. r²SCAN can close a real gap. HSE06 gives these bands no gap.", "The bands have an overlap of 0.33 eV, against an overlap of 0.32 eV without spin–orbit coupling. A narrow gap or an overlap can change much with the method, and these results with it.", "Within 0.3 eV of their top, the valence bands have maxima at Γ (one valley) and at a point near k = (0.03, 0.02, 0) (one valley, 0.25 eV lower). Here k is in the reciprocal axes of the conventional cell. Valleys with a barrier of under 15 meV between them count as one.", "If the real crystal has a gap, even HSE06 may leave it too narrow or closed, since the structure was relaxed without one, which can move the bonds that set it.", "The undoped values hang on the overlap, and the coefficient above all on the assumption that electrons and holes have the same relaxation time.", "The highest power factor is sought among the dopings of 10¹⁷ to 10²¹ per cm³ that give the coefficient the carriers' own sign, and leave the Fermi level within 0.5 eV of the overlap. At 600 and 900 K it is still rising at one of those limits. At 300, 600 and 900 K its coefficient is under 100 μV/K in size, so the carriers' own conduction of heat would leave a poor thermoelectric."]}, "run_times": {"this_property": ["r²SCAN+SOC single point with band energies, 4 runs (5 atoms, 576 k-points): from 8 s (bands at 54 k-points) to 25 s (bands at 209 k-points) on 16 vCPUs (AMD EPYC), summing to 63 s.", "BoltzTraP2, band interpolation and Boltzmann transport (5 atoms, 6 bands, 736 irreducible k-points): 49 s on 4 vCPUs (AMD EPYC).", "BoltzTraP2, band interpolation and search for valleys (5 atoms, 6 bands, 736 irreducible k-points): 37 s on 4 vCPUs (AMD EPYC).", "Together these used 23 vCPU-minutes."]}}